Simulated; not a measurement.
{"formula": "BaO", "space_group": "Fm-3m", "property": "the electronic and static permittivities, Born charges and optical vibrations at Γ", "method": {"name": "the dielectric response, starting from the crystal as relaxed in B3LYP", "program": "our DFT code", "run_in": "B3LYP", "as_run": ["Our DFT code calculated the response to a field and the vibrations at Γ by perturbation theory in B3LYP, for the relaxed crystal."], "by_quantity": ["birefringence: B3LYP, of the electrons alone, at long wavelengths; in size", "refractive index: B3LYP, of the electrons alone, at long wavelengths"], "in_general": "Perturbation theory gives the electronic permittivity and, except in most magnets, the Born charges. Where it can't take the ground state's functional, another stands in. Harmonic vibrations give the ions' part. Against measurements, r²SCAN's electronic permittivity was typically 5% off (HSE06's 2%), at worst 31% high or 66% low, and the top frequency 3%. Across 120 crystals, r²SCAN's static permittivity was typically 4% off below 20, and 21% above. Our DFT code gives the electrons' response and force constants. A repeat uses VASP. Our own scripts take slopes where runs give only forces or Berry phases, impose symmetry and sum rules, find the modes, and apply Gonze and Lee's formulas."}, "notes": ["Our DFT code calculated the response to a field and the vibrations at Γ by perturbation theory in B3LYP, for the relaxed crystal."], "values": {"electronic_permittivity": 3.6, "static_permittivity": 58.7, "refractive_index": 1.897, "birefringence": 0, "lowest_optical_vibration_at_Γ_in_cm⁻¹": 99, "highest_vibration_at_Γ_without_the_longitudinal_shift_in_cm⁻¹": 99, "highest_vibration_at_Γ_with_the_longitudinal_shift_in_cm⁻¹": 401}, "structure": {"cell": {"a": 5.6}, "sites": [["Ba", "4a", 0, 0, 0], ["O", "4b", 0.5, 0.5, 0.5]], "relaxed_in": "B3LYP", "starting_structure": "a measured one from the Crystallography Open Database"}, "notes_on_the_results": {"notes": ["Electronic permittivity ε∞, with the ions held: 3.60. Well below the gap and above the vibrations, the mean gives a refractive index of 1.897.", "Born charges in e, as means over directions: Ba +2.64, O −2.64.", "Static permittivity, with the ions free and the cell held: 58.7. The ions' part comes from the vibration at 99 cm⁻¹, whose kinetic energy is 90% O and 10% Ba.", "Optical vibrations at Γ, without the longitudinal shift, in cm⁻¹: 99* (×3). Those marked * are infrared-active. With the field that a long polar wave brings, the highest frequency in any direction is 401 cm⁻¹."]}, "run_times": {"this_calculation": ["Our DFT code, B3LYP DFPT Γ-point phonons with their ground state (2 atoms, 7×7×7 k-mesh): 25 s on 16 vCPUs (Intel Xeon).", "Our DFT code, B3LYP single point (2 atoms, 5×5×5 k-mesh): 4 s on 16 vCPUs (Intel Xeon).", "Our DFT code, B3LYP DFPT permittivity and Born charges with their ground state (2 atoms, 5×5×5 k-mesh): 5 s on 16 vCPUs (Intel Xeon).", "Together these used 9.1 vCPU-minutes."]}}